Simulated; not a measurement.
{"formula": "FrLaTe4", "space_group": "P4/nbm", "property": "electric field gradients and quadrupole couplings", "method": {"name": "r²SCAN+rVV10", "program": "dft", "known_error": "In our tests on 74 crystals, 83 quadrupole couplings of various elements lay typically 10% from the measured ones, and within 25% four times in five, though small ones can be far off."}, "notes": ["The gradients are for atoms at rest. Vzz is the tensor's principal value of largest size. A coupling is the size of eQVzz/h, for the isotope's tabulated quadrupole moment Q (Stone, IAEA, INDC(NDS)-0833, 2021).", "Spin–orbit coupling is left out, which can move the gradients at and beside Te. In our tests it moved some heavy elements' by next to nothing, and Bi's in Bi₂Se₃ by over half.", "We haven't compared a gradient at Fr with measurement, so the known error doesn't cover it.", "The remaining notes are on the crystal's structure and ground state.", "Nearly all the compounds of Fr from which the hull is built are copies of like elements' compounds, so a missing competing phase is likelier than usual.", "Without spin–orbit coupling, a narrow gap in r²SCAN+rVV10 of a compound of Sb, Te, Hg or Tl can be too wide as well as too narrow."], "structure": {"origin_choice": 2, "cell": {"a": 7.024, "c": 9.718}, "sites": [["Fr", "2a", 0.25, 0.25, 0], ["La", "2b", 0.25, 0.25, 0.5], ["Te", "8m", 0.1094, 0.8906, 0.3011]], "relaxed_in": "r²SCAN+rVV10", "starting_structure": "a guess, made by putting other elements into another crystal's structure, with its cell estimated from like compounds, by learned potentials and a fit to DFT's volumes"}, "values": {"sites": {"Fr": {"Vzz_1e21_V_per_m2": -15.0, "asymmetry": 0.0}, "La": {"Vzz_1e21_V_per_m2": 2.09, "asymmetry": 0.0, "Vzz_axis": "along c", "isotope": "139La", "quadrupole_coupling_size_MHz": 10.4, "highest_NQR_line_MHz": 2.23}, "Te": {"Vzz_1e21_V_per_m2": 73.8, "asymmetry": 0.12}}}, "ground_state": {"method": "r²SCAN+rVV10", "program": "dft", "energy_above_hull_meV_per_atom": 0, "magnetic_order": "none"}, "run_times": {"this_property": ["r²SCAN+rVV10 single point with electric field gradients (12 atoms, 96 k-points): 40 s on 4 vCPUs (Intel Xeon)."]}}